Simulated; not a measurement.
{"formula": "Sr5Zn2Sn", "space_group": "I4/mcm", "property": "Mössbauer parameters", "of": {"nucleus": "119Sn"}, "method": {"name": "r²SCAN", "program": "dft", "known_error": "In our tests its isomer shifts missed 27 measured ones by 0.12 mm/s on average, and its splittings were typically a quarter off, and too large for tin(II)."}, "notes": ["The parameters are for atoms at rest. Velocities are for the γ ray of 23.87 keV.", "The hyperfine field rests on the calculated magnetic order, leaves out its orbital and dipolar parts, and isn't given as a value. At Sb in Pd₂MnSb it was 15% too large (Phys. Rev. C 13, OSTI 7362589).", "The isomer shift is against CaSnO₃ or SnO₂, from the density at the nucleus by a straight line that is fitted to the measured shifts of 27 sites. How well it ranks similar crystals hasn't been tested.", "Spin–orbit coupling is left out, which can move the gradients at and beside Sn. In our tests it moved some heavy elements' by next to nothing, and Bi's in Bi₂Se₃ by over half.", "The remaining notes are on the crystal's structure and ground state.", "r²SCAN can give a metal moments that are too large, or that the real one lacks, and can choose the wrong order."], "caution": "Some of these results are doubtful; see the notes after them.", "values": {"sites": {"Sn": {"isomer_shift_mm_per_s": 1.88, "quadrupole_splitting_mm_per_s": null, "contact_hyperfine_field_T": null}}}, "structure": {"cell": {"a": 8.418, "c": 16.311}, "sites": [["Sr", "4c", 0, 0, 0], ["Sr", "16l", 0.1777, 0.6777, 0.1445], ["Zn", "8h", 0.395, 0.895, 0], ["Sn", "4a", 0, 0, 0.25]], "relaxed_in": "r²SCAN", "starting_structure": "a calculated one from the Alexandria database"}, "ground_state": {"method": "r²SCAN", "program": "dft", "energy_above_hull_meV_per_atom": 19, "magnetic_order": "ferromagnetic"}, "notes_on_the_results": {"notes": ["At Sn the quadrupole splitting comes out as 0.35 mm/s in size. That isn't given as a value, since a coarser mesh of k-points changes it by 0.11 mm/s.", "At Sn the calculation gives a contact hyperfine field of +8.6 T, counted as positive along the crystal's net spin moment.", "The remaining notes are on the crystal's structure and ground state.", "In its magnetic order, a distortion shifts atoms by up to 0.01 Å, which is averaged out in the structure that is given."]}, "run_times": {"this_property": ["r²SCAN single point with electric field gradients, 2 runs (16 atoms, spin-polarised): 3.6 min (147 k-points) and 5.7 min (320 k-points) on 16 vCPUs (AMD EPYC)."]}}